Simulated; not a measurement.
{"formula": "Fe2RhPt", "space_group": "Pmmm", "property": "plasma frequency and Fermi velocity", "method": {"name": "r²SCAN", "program": "The DFT code and BoltzTraP2 26.3.1", "known_error": "In our tests on 28 metals, its plasma frequencies missed the measured ones by 13% in the median and were mostly too high, most of all in the magnets Fe and FeSn, at 1.7 and 2.6 times the measured."}, "notes": ["BoltzTraP2 interpolated the bands from 310 irreducible k-points. The sums over the Fermi surface are at 300 K, without spin–orbit coupling. The plasma frequency is Drude's, unscreened. All electrons are taken to have one mean free path λ, which isn't calculated. Correlations that make electrons heavier are left out.", "These are the figures of the magnetic order that is given, and can change much with that order.", "The remaining notes are on the crystal's structure and ground state.", "r²SCAN puts the magnetic metals Cr, Fe and Co too low in energy beside many of their compounds, so one that has been made can seem unstable, most of all where that element is among its competing phases.", "r²SCAN can give a metal moments that are too large, or that the real one lacks, and can choose the wrong order."], "structure": {"cell": {"a": 2.793, "b": 3.463, "c": 5.595}, "sites": [["Fe", "2q", 0, 0, 0.2426], ["Rh", "1f", 0.5, 0.5, 0], ["Pt", "1h", 0.5, 0.5, 0.5]], "relaxed_in": "r²SCAN", "starting_structure": "a calculated one from the Alexandria database"}, "values": {"plasma_frequency_eV": 4.26, "rms_fermi_velocity_1e5_m_per_s": 4.16, "resistivity_times_mean_free_path_1e-16_ohm_m2": 12.1, "lowest_plasma_frequency_eV": 3.17, "highest_plasma_frequency_eV": 5.82, "resistivity_times_mean_free_path_along_best_axis_1e-16_ohm_m2": 6.71, "resistivity_times_mean_free_path_along_worst_axis_1e-16_ohm_m2": 20.5}, "ground_state": {"method": "r²SCAN", "program": "dft", "energy_above_hull_meV_per_atom": 23, "magnetic_order": "antiferromagnetic"}, "notes_on_the_results": {"notes": ["The plasma frequency is 5.82 eV along b, 3.24 along a and 3.17 along c, with a root mean square of 4.26. On their own k-mesh, these sums have 0.54 states per eV and atom at the Fermi level.", "The resistivity times λ is 6.71 × 10⁻¹⁶ Ω m² along b, 19.9 along a and 20.5 along c, with a harmonic mean of 12.1."]}, "run_times": {"this_property": ["r²SCAN single point with band energies, 3 runs (8 atoms, 810 k-points, spin-polarised): from 13 s (bands at 320 k-points) to 32 s (bands at 150 k-points) on 16 vCPUs, summing to 63 s.", "BoltzTraP2, band interpolation and Boltzmann transport, 2 runs (8 atoms, 12 bands): 6 s (150 irreducible k-points) and 7 s (310 irreducible k-points) on 4 vCPUs (Intel Xeon).", "Together these used 18 vCPU-minutes."]}}